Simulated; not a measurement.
{"formula": "LaNiRhIn2", "space_group": "P4/nmm", "property": "relaxed structure and formation energy", "method": {"name": "r²SCAN", "program": "dft", "known_error": "On alloys and other crystals with few anions or none in our tests, it missed measured formation enthalpies by 0.05 eV per atom and volumes by 1.5% on average. Its competing phases and elements may have used any of our builds. Put on one zero, their energies agreed within 0.13 meV per atom in nine of ten, but about one magnetic run in fifty ended in another state."}, "notes": ["A learned potential took the relaxation's first steps, and DFT finished it. No distortion of lower symmetry was looked for, except any that an order of spins or orbitals brings, so the crystal may be unstable against one.", "The hull is built from a list of measured and predicted phases of these elements, in the same method. Most of those were relaxed by a learned potential and then loosely by DFT, which in a few left the potential's cell as it was.", "In our tests the cohesive energies of 22 transition metals missed by 0.4 eV per atom on average, and a compound carries its elements' errors in proportion.", "The states at the Fermi level are averaged over about 0.1 eV.", "A label such as In1 counts that element's sites, in the structure's order.", "Our list of phases has no other structure of this formula, so none was compared."], "values": {"formation_energy_eV_per_atom": -0.521, "energy_above_hull_meV_per_atom": 97, "cohesive_energy_eV_per_atom": 4.29, "band_gap_eV": 0.0, "states_at_fermi_level_per_eV_per_atom": 0.59, "unenhanced_sommerfeld_coefficient_mJ_per_K2_per_mol_of_atoms": 1.39, "density_g_per_cm3": 8.32, "volume_Å3_per_atom": 21.16, "magnetic_order": "none", "dimensions_of_bonding": 3, "is_polar": false, "nearest_neighbours_Å": {"Ni–In": 2.49, "Rh–In": 2.66, "La–Rh": 3.28}, "neighbours": {"La": "4 Rh at 3.28 Å, 8 In (4 at 3.38 and 4 at 3.54 Å) and 4 Ni at 3.56 Å", "Ni": "5 In (1 at 2.49 and 4 at 2.59 Å) and 4 La at 3.56 Å", "Rh": "4 In at 2.66 Å, 4 Rh at 3.23 Å and 4 La at 3.28 Å [distorted cuboctahedron]", "In1": "4 Ni at 2.59 Å, 4 In at 3.23 Å and 4 La at 3.54 Å", "In2": "1 Ni at 2.49 Å, 4 Rh at 2.66 Å and 4 La at 3.38 Å"}, "lowest_mixture_of_other_formulas": [{"formula": "LaRhIn2", "space_group": "Cmcm", "share_of_atoms": 0.8, "formation_energy_eV_per_atom": -0.772, "structure_is_from": "the Materials Project"}, {"formula": "Ni", "share_of_atoms": 0.2}], "energy_above_that_mixture_meV_per_atom": 97}, "structure": {"origin_choice": 2, "cell": {"a": 4.573, "c": 10.118}, "sites": [["La", "2c", 0.25, 0.25, 0.2328], ["Ni", "2c", 0.25, 0.25, 0.6199], ["Rh", "2a", 0.75, 0.25, 0], ["In", "2b", 0.75, 0.25, 0.5], ["In", "2c", 0.25, 0.25, 0.8659]], "relaxed_in": "r²SCAN", "before_relaxation": {"source": "a calculated one from the Open Quantum Materials Database", "space_group": "P4/nmm", "origin_choice": 2, "cell": {"a": 4.577, "c": 10.29}, "sites": [["La", "2c", 0.25, 0.25, 0.2342], ["Ni", "2c", 0.25, 0.25, 0.6231], ["Rh", "2a", 0.75, 0.25, 0], ["In", "2b", 0.75, 0.25, 0.5], ["In", "2c", 0.25, 0.25, 0.8655]]}}, "notes_on_the_results": {"notes": ["The formation energy is relative to double hcp La, ferromagnetic fcc Ni, fcc Rh and tetragonal In.", "No lower state came from starting with parallel or opposed spins."]}, "run_times": {"relaxation_and_ground_state": ["The learned potential PET-OMat, first guess at the structure, which DFT may not use (10 atoms): 9 s on 4 vCPUs (AMD EPYC).", "r²SCAN single point, 9 runs: from 6 s (10 atoms, 144 k-points, light settings) to 19 s (20 atoms, 72 k-points, spin-polarised, light settings) on 4 vCPUs (AMD EPYC), summing to 1.8 min.", "r²SCAN single point, 2 runs (20 atoms, 72 k-points, spin-polarised, light settings): 11 to 15 s each on 16 vCPUs (AMD EPYC).", "r²SCAN relaxation (10 atoms, 192 k-points, 6 steps): 12 s on 16 vCPUs (AMD EPYC).", "r²SCAN single point with band energies (10 atoms, 216 k-points, bands at 121 k-points): 32 s on 16 vCPUs (Intel Xeon).", "Together these used 26 vCPU-minutes."]}}